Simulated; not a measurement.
{"formula": "C22H26CdN4O6", "space_group": "C2", "property": "band gap under pressure", "method": {"name": "r²SCAN+rVV10, from cells of slightly less and more volume with the shape and atoms relaxed, at 0 K", "program": "dft", "known_error": "In our tests of r²SCAN on nine mostly stiff crystals without moments, the gap's dE/d ln V was on average 1.0 eV from the measured one and its dE/dP 7 meV per GPa, though a soft crystal's error per GPa can be many times that."}, "notes": ["Its molecules, chains or layers are only weakly bound to one another, so the modulus, and any slope per GPa, is rough.", "The remaining notes are on the crystal's structure and ground state.", "The gap in r²SCAN+rVV10 is typically 20 to 30% too narrow, by our tests."], "caution": "Some of these results are doubtful; see the notes after them.", "values": {"gap_slope_with_pressure_meV_per_GPa": -266, "gap_slope_with_log_volume_eV": 3.47, "least_direct_gap_slope_with_log_volume_eV": 3.24, "hydrostatic_bulk_modulus_GPa": 13.0}, "structure": {"cell": {"a": 27.44, "b": 5.269, "c": 7.535, "beta": 100.31}, "sites": [["N", "4c", 0.0515, 0, 0.9009], ["N", "4c", 0.0911, 0.245, 0.5178], ["H", "4c", -0.0008, 0.1162, 0.6818], ["H", "4c", 0.0518, 0.1585, 0.9793], ["H", "4c", 0.043, 0.8926, 0.6306], ["H", "4c", 0.086, 0.9231, 0.9283], ["H", "4c", 0.0851, 0.0779, 0.4477], ["H", "4c", 0.1257, 0.5955, 0.5324], ["H", "4c", 0.1418, 0.1877, 0.2605], ["H", "4c", 0.1284, 0.4395, 0.9885], ["H", "4c", 0.184, 0.2791, 0.4547], ["H", "4c", 0.157, 0.7757, 0.8064], ["H", "4c", 0.2278, 0.7051, 0.4561], ["H", "4c", 0.2219, 0.0803, -0.0521], ["H", "4c", 0.2576, 0.0402, 0.2705], ["Cd", "2a", 0, 0.7155, 0], ["C", "4c", 0.0382, 0.062, 0.7086], ["C", "4c", 0.0669, 0.2862, 0.6557], ["C", "4c", 0.0729, 0.5742, 0.2876], ["C", "4c", 0.1126, 0.4516, 0.431], ["C", "4c", 0.1555, 0.3499, 0.3456], ["C", "4c", 0.1568, 0.5697, 0.0515], ["C", "4c", 0.176, 0.5474, 0.2353], ["C", "4c", 0.1729, 0.7611, 0.9487], ["C", "4c", 0.2125, 0.7191, 0.3131], ["C", "4c", 0.209, 0.9318, 0.0274], ["C", "4c", 0.229, 0.9086, 0.2098], ["O", "4c", 0.0484, 0.4272, 0.1708], ["O", "4c", 0.0664, 0.8088, 0.2896], ["O", "4c", 0.0673, 0.491, 0.7357]], "relaxed_in": "r²SCAN+rVV10", "starting_structure": "a measured one from the Crystallography Open Database"}, "ground_state": {"method": "r²SCAN+rVV10", "program": "dft", "energy_above_hull_meV_per_atom": 134, "band_gap_eV": 4.09, "magnetic_order": "none"}, "notes_on_the_results": {"notes": ["With 2% less and more volume (steps of 0.02 in ln V), and the shape and atoms relaxed, the pressure changes by +0.29 and −0.23 GPa, which is a bulk modulus of 13.0 GPa. Each 1% of volume changes a by 0.43%, b by 0.08% and c by 0.43%, and the angles too.", "The r²SCAN+rVV10 gap changes by −69 meV when squeezed and by +70 meV when stretched, so dE/d ln V is 3.47 eV and dE/dP is −265.9 meV per GPa.", "The least direct gap changes by −64 meV when squeezed and by +65 meV when stretched, so its dE/d ln V is 3.24 eV and its dE/dP is −248.4 meV per GPa.", "Its elastic constants didn't settle whether the structure is mechanically stable, and these results are for it with its symmetry kept.", "The remaining notes are on the crystal's structure and ground state.", "The crystal's relaxation moved far from the starting structure.", "Its volume ends 7% smaller than in the measured structure from which it began. The calculation leaves out thermal and zero-point expansion."]}, "run_times": {"this_property": ["r²SCAN+rVV10 relaxation in a fixed cell, 9 runs (59 atoms, 80 k-points): from 29 s (1 step) to 1.9 min (10 steps) on 16 vCPUs (AMD EPYC), summing to 14 min.", "r²SCAN+rVV10 single point with band energies, 3 runs (59 atoms, 25 k-points, bands at 29 k-points): 20 to 21 s each on 16 vCPUs (AMD EPYC), summing to 61 s.", "Together these used 3.9 vCPU-hours."]}}